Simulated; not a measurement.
{"formula": "Ti8Ta2Nb", "space_group": "C2/m", "property": "magnetic ground state among collinear orders", "method": {"name": "r²SCAN", "program": "dft", "known_error": "On metals with no moment on V to Ni or in an f shell in our tests, it told rightly whether a magnet has a net moment or is an antiferromagnet in 4 of 7, gave moments to 7 of 18 that have no magnetic order, and made weak magnets' moments several times too large. Its competing phases and elements may have used any of our builds. Put on one zero, their energies agreed within 0.13 meV per atom in nine of ten, but about one magnetic run in fifty ended in another state."}, "notes": ["The moments are spins alone, and a site's is that within a sphere whose radius is about 0.4 of its atom's shortest bond.", "A label such as Ti1 counts that element's sites, in the structure's order.", "The values with spin–orbit coupling rest on a further run, with no atom moved and the spins started along c. All the others leave it out.", "The polarisation is averaged over about 0.1 eV.", "r²SCAN can give a metal moments that are too large, or that the real one lacks, and can choose the wrong order."], "structure": {"cell": {"a": 14.134, "b": 4.651, "c": 6.878, "beta": 121.15}, "sites": [["Ti", "4i", 0.0983, 0, 0.7412], ["Ti", "4i", 0.1748, 0, 0.4472], ["Ti", "4i", 0.3521, 0, 0.8926], ["Ti", "4i", 0.4699, 0, 0.6664], ["Ta", "4i", 0.2832, 0, 0.2099], ["Nb", "2a", 0, 0, 0]], "relaxed_in": "r²SCAN", "starting_structure": "a calculated one from the Alexandria database"}, "values": {"magnetic_order": "ferrimagnetic", "kind_of_order_is_decided_in_this_method": true, "net_moment_μB_per_formula_unit": 1.51, "magnetisation_T": 0.091, "site_moments_μB": {"Ti1": 0.86, "Ti2": 0.54, "Ti3": -0.72, "Ti4": -0.39, "Ta": 0.05, "Nb": 0.41}, "spin_polarisation_at_fermi_level_percent": 1, "with_spin_orbit": {"sizes_of_spin_moments_μB": {"Ti": {"from": 0.38, "to": 0.85}, "Nb": 0.4}, "net_spin_moment_μB_per_formula_unit": 1.57}, "without_it_on_the_same_k_points": {"sizes_of_spin_moments_μB": {"Ti": {"from": 0.37, "to": 0.86}, "Nb": 0.41}, "net_spin_moment_μB_per_formula_unit": 1.65}}, "ground_state": {"method": "r²SCAN", "program": "dft", "energy_above_hull_meV_per_atom": 92}, "notes_on_the_results": {"notes": ["Spins are parallel out to 2.74 Å, and opposed in all of the Ti2–Ti3 pairs at 2.78 Å and in none of the Ti2–Ti2 pairs at 2.98 Å. That leaves out the Ti atoms with smaller moments.", "This is the lowest state found from 56 collinear starts. With the two compared states relaxed and with the full k-points, this state lies 4.7 meV per magnetic atom below the state that parallel spins led to. Some spins of a parallel start turned over by themselves, so there is no relaxed parallel state to compare with. The atoms that count as magnetic here are 3/4 of the Ti."]}}